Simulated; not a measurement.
{"formula": "La3AgSnSe7", "space_group": "P6_3", "property": "piezoelectric response", "method": {"name": "r²SCAN+rVV10, from the Berry phases and stresses of strained cells, the Born charges and the vibrations at Γ, at 0 K, with the response to a field in r²SCAN", "program": "dft", "known_error": "In our tests of r²SCAN on three crystals like wurtzite, d₃₃ was 2 to 20% from the measured one, and a soft crystal's coefficients, or those whose electrons' and atoms' parts largely cancel, can be much further off."}, "notes": ["The coefficients are the independent ones of one domain, in Voigt's notation, with x along a and y in the plane of a and b. e is for a held strain, and d for a free crystal.", "The values leave out spin–orbit coupling.", "The remaining notes are on the crystal's structure and ground state.", "r²SCAN+rVV10 puts Cu's and Ag's filled d levels too high, so such a compound's gap is typically 0.6 to 1.1 eV too narrow, and can close."], "values": {"largest_longitudinal_e_C_per_m2": 0.81, "largest_longitudinal_d_pC_per_N": 20.4, "largest_shear_d_pC_per_N": 24.7, "size_of_hydrostatic_d_pC_per_N": 0.1, "largest_longitudinal_g_mV_m_per_N": 111, "largest_thickness_coupling_k2_percent": 4.7, "largest_shear_thickness_coupling_k2_percent": 6.9, "largest_clamped_film_e31f_C_per_m2": 0.82, "largest_harvesting_figure_GPa": 4.0, "e_C_per_m2": {"e14": 0.06, "e15": 0.17, "e31": 0.4, "e33": -0.81}, "d_pC_per_N": {"d14": 1.9, "d15": 5.6, "d31": 10.2, "d33": -20.4}, "elastic_constants_GPa": {"C11": 93.4, "C12": 31.0, "C13": 42.5, "C33": 81.8, "C44": 29.5}}, "structure": {"cell": {"a": 10.839, "c": 6.26}, "sites": [["Ag", "2a", 0, 0, 0], ["La", "6c", 0.1347, 0.3576, 0.4409], ["Sn", "2b", "1/3", "2/3", 0.8586], ["Se", "2b", "1/3", "2/3", 0.2558], ["Se", "6c", 0.0886, 0.5734, 0.6914], ["Se", "6c", 0.1037, 0.2691, 0.9628]], "relaxed_in": "r²SCAN+rVV10", "starting_structure": "a calculated one from the Materials Project"}, "ground_state": {"method": "r²SCAN+rVV10", "program": "dft", "energy_above_hull_meV_per_atom": 0, "magnetic_order": "none"}, "notes_on_the_results": {"notes": ["The longitudinal e is largest in size along c, at −0.81 C/m². Of that, −0.11 comes from the electrons with the atoms held, and −0.70 from the atoms' shifts, to which the vibration at 112 cm⁻¹ (48% Se and 43% La, by kinetic energy) gives −0.62.", "A plate's most nearly longitudinal thickness vibration has a coupling k² of up to 4.7%, with the plate's normal along c. Along it, the static permittivity with the cell held is 18.0, and the stiffness against stretching is 82 GPa. A shear thickness vibration's k² is up to 6.9%, with the normal along any direction 33° from c. Its motion is along (x, y, z) = (0.80, −0.02, −0.60) if the normal lies between x and z, with an e of 0.52 C/m² in size and a stiffness at zero field of 23.3 GPa. The static permittivity along that normal is 17.4.", "In a film that its substrate holds in the plane, the transverse coefficient e₃₁,f, which is the charge on its faces for a stretch in the plane, is up to 0.82 C/m² in size, with the film's normal along c. With that normal, e₃₁,f is +0.82 C/m² for any stretch in the plane. Of the +0.82, +0.08 comes from the electrons with the atoms held, and +0.74 from the atoms' shifts. The harvesting figure e₃₁,f²/ε is up to 4.0 GPa, with the normal along c, where the film's relative permittivity is 18.9.", "In size, the largest longitudinal d is 20.4 pC/N, along c. The largest voltage coefficient g of a plate with electrodes on its faces, which is d over the free crystal's permittivity, both along its normal, is 111 mV m/N, along c. The largest shear coefficient of any cut is 24.7 pC/N in size, with the field along any direction 34° from c, and the shear in a plane that contains the field. The hydrostatic coefficient, which is the polarisation that an equal pressure on all sides gives, is 0.1 pC/N in size. For a field along the polar axis, in whichever sense gives the larger result, the least of the three principal strain coefficients is −10.2 pC/N."]}, "run_times": {"this_property": ["r²SCAN+rVV10 finite-difference Γ-point phonons with their ground state (24 atoms, 45 k-points): 12 min on 16 vCPUs (AMD EPYC).", "r²SCAN DFPT permittivity and Born charges with their ground state (24 atoms, 45 k-points, further k-points of its own for the field's response): 2.8 min on 16 vCPUs (AMD EPYC).", "r²SCAN+rVV10 single point with Berry-phase polarisation, 5 runs (24 atoms, 54 k-points): 2.5 to 4.5 min each on 16 vCPUs (AMD EPYC), summing to 18 min.", "Together these used 8.7 vCPU-hours."]}}